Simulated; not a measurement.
{"formula": "Fe2ScI8", "space_group": "C2/m", "property": "magnetic ordering temperature, exchange couplings and magnons", "method": {"name": "r²SCAN+U+rVV10 (U = 2.5 eV on Fe) fit to collinear orders' energies, with a classical Monte Carlo", "program": "The DFT code and UppASD 6.0.2", "known_error": "On oxides and fluorides with a U it was mostly too low, and came within a quarter of the measured ordering temperature for 7 of 9 in our first test but only 1 of 11 in a second, where it gave 0.1 to 2 times the measured one, and it was far too high for a ferromagnetic iodide."}, "notes": ["These values belong to the calculated collinear order, which may well not be the real one, and another order would have others.", "The couplings are from the energies of collinear orders, with the relaxed crystal held. 22 runs were made, in cells of up to 44 atoms. The k-meshes have 12 to 24 points.", "The model leaves out anisotropy, which can hold a collinear order against a small gain.", "The Curie–Weiss temperature is much rougher than an ordering temperature, and can have the wrong sign where couplings compete.", "A coupling's neighbours are the number of such pairs that an atom of its first site has, on average.", "With a U the couplings and magnons may still be too strong. Classical spins order too low, which can hide that in the temperature.", "An element's sites are numbered as they come in the structure.", "The values leave out spin–orbit coupling.", "The remaining notes are on the crystal's structure and ground state.", "In our tests on five chlorides and bromides, the gap in r²SCAN with a U was up to 1.5 eV too narrow.", "With spin–orbit coupling a gap in r²SCAN+U+rVV10 is usually too narrow, so it needn't be nearer the real one than the gap without.", "r²SCAN+U+rVV10 can choose the wrong magnetic order, or give one to a crystal that really has none.", "With a U, an order of the d orbitals can distort a crystal far more than it really does."], "caution": "Some of these results are doubtful; see the notes after them.", "values": {"curie_temperature_K": null, "mean_field_temperature_K": null, "curie_weiss_temperature_K": -42, "model_keeps_the_order": false, "magnon_bandwidth_meV": null, "mean_spins_with_what_they_induce_μB": {"Fe1": 5.0, "Fe2": 4.0}, "chief_couplings": [{"pair": "Fe1–Fe2", "distance_Å": 5.09, "neighbours": 2, "spins": "opposed", "J_meV": -0.54}, {"pair": "Fe1–Fe2", "distance_Å": 6.76, "neighbours": 1, "spins": "opposed", "J_meV": 0.92}, {"pair": "Fe1–Fe2", "distance_Å": 7.29, "neighbours": 1, "spins": "opposed", "J_meV": 1.83}, {"pair": "Fe1–Fe2", "distance_Å": 8.36, "neighbours": 2, "spins": "opposed", "J_meV": -1.92}, {"pair": "Fe1–Fe2", "distance_Å": 8.46, "neighbours": 2, "spins": "opposed", "J_meV": -1.28}, {"pair": "Fe1–Fe1", "distance_Å": 5.13, "neighbours": 1, "spins": "parallel", "J_meV": -1.8}, {"pair": "Fe1–Fe1", "distance_Å": 7.21, "neighbours": 2, "spins": "parallel", "J_meV": -3.41}, {"pair": "Fe2–Fe2", "distance_Å": 7.05, "neighbours": 2, "spins": "parallel", "J_meV": -1.44}]}, "structure": {"cell": {"a": 19.809, "b": 8.544, "c": 13.686, "beta": 133.01}, "sites": [["Fe", "4i", 0.17, 0, 0.1155], ["Fe", "4i", 0.1738, 0, 0.6129], ["Sc", "4i", 0.0016, 0, 0.2618], ["I", "4i", 0.1702, 0, 0.8044], ["I", "4i", 0.1726, 0, 0.3068], ["I", "4i", 0.3338, 0, 0.2212], ["I", "4i", 0.3421, 0, 0.7252], ["I", "8j", 0.0778, 0.2451, 0.4467], ["I", "8j", 0.0789, 0.2345, 0.9528]], "relaxed_in": "r²SCAN+U+rVV10 (U = 2.5 eV on Fe)", "starting_structure": "a calculated one from the Open Quantum Materials Database"}, "ground_state": {"method": "r²SCAN+U+rVV10", "program": "dft", "energy_above_hull_meV_per_atom": 88, "magnetic_order": "ferrimagnetic"}, "notes_on_the_results": {"notes": ["They are fitted to E = −Σ J e·e over pairs of unit vectors, so a positive J favours parallel spins. There are 12 couplings, out to 8.5 Å, which take in those of longer bonds. Of the couplings, 4 are too small to tell from none, and taken as none. The fit misses the energies by 0.49 meV per spin, where those energies span 12 meV per spin. So large a misfit could hide weak couplings that matter, so the results are rough. One of the orders lies 7.4 meV per spin below the calculated order.", "All of one atom's couplings add up to: Fe1 −3.89, Fe2 +1.85 meV. In such a sum each counts as positive where it favours this order. In the model, parallel spins lie 4.7 meV per spin above this order, with the structure held.", "Cooled in UppASD, the model ends in another collinear order, 7.6 meV per spin below this order. In that state the Fe1–Fe1 pairs at 7.21 Å that are parallel in this order have a mean cosine of −1.00, and the Fe1–Fe2 pairs at 7.29 Å that are opposed in this order have a mean cosine of +1.00.", "In a classical Monte Carlo (UppASD) the cooled state orders at 38 K, against 55 K in mean field. Since that state isn't the collinear order that was calculated, neither of its temperatures is given as a value. In a ferrimagnet the Curie–Weiss temperature describes only the susceptibility far above the transition, and says little about the transition itself.", "With the same couplings, quantum spins that all had one S would have mean-field and Curie–Weiss temperatures (S + 1)/S times as large as these classical ones. But the model's moments differ in size, and if the real spins do too, no such factor holds.", "The remaining notes are on the crystal's structure and ground state.", "The crystal's relaxation began in space group C2/m with 11 atoms in the primitive cell, and didn't keep that symmetry.", "The ground state's band edges weren't searched for again with spin–orbit coupling, so its gap with that may be too wide."]}, "run_times": {"this_property": ["r²SCAN+U+rVV10 single point, 22 runs (spin-polarised): from 24 s (22 atoms, 24 k-points) to 2.4 min (44 atoms, 12 k-points) on 16 vCPUs (Intel Xeon), summing to 28 min.", "UppASD, classical Heisenberg Monte Carlo temperature scan with the model's ground state (4 spins and 21 couplings per cell, supercells of some thousands of spins): 27 s on 16 vCPUs (AMD EPYC).", "Together these used 7.5 vCPU-hours."]}}